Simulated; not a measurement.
{"formula": "C16H10N4", "space_group": "P-1", "property": "relaxed structure and formation energy", "method": {"name": "r²SCAN+rVV10", "program": "dft", "known_error": "On molecular and organic crystals with hydrogen in our tests, none with a Hubbard U, it put 14 formation energies 0.1 eV per atom below their measured enthalpies, and made volumes 5% too small, on average. Its competing phases and elements may have used any of our builds. Put on one zero, their energies agreed within 0.13 meV per atom in nine of ten, but about one magnetic run in fifty ended in another state."}, "notes": ["The hull is built from a list of measured and predicted phases of these elements, in the same method. Most of those were relaxed by a learned potential and then loosely by DFT, which in a few left the potential's cell as it was.", "The formation energy leaves out zero-point energy, which matters with so much hydrogen, and in our tests those of compounds rich in N–H bonds lay 0.06 to 0.19 eV per atom below their measured enthalpies.", "The cohesive energy is relative to free atoms, and not to free molecules.", "An organic compound can lie far above the hull and still keep, since its bonds change only over high barriers.", "A label such as C1 counts that element's sites, in the structure's order.", "The formation energy is relative to graphite, H₂ molecules and N₂ molecules.", "Our list of phases has no other structure of this formula, so none was compared."], "caution": "Some of these results are doubtful; see the notes after them.", "structure": {"cell": {"a": 3.793, "b": 8.28, "c": 9.179, "alpha": 99.14, "beta": 89.8, "gamma": 103.14}, "sites": [["C", "2i", 0.012, 0.0182, 0.1516], ["C", "2i", 0.2181, 0.1255, 0.935], ["C", "2i", 0.2322, 0.1446, 0.0887], ["C", "2i", 0.271, 0.1401, 0.6885], ["C", "2i", 0.2487, 0.5618, 0.2908], ["C", "2i", 0.399, 0.2269, 0.8318], ["C", "2i", 0.3543, 0.6199, 0.1595], ["C", "2i", 0.3897, 0.6584, 0.425], ["H", "2i", 0.1262, 0.082, 0.3884], ["H", "2i", 0.0567, 0.4427, 0.2895], ["H", "2i", 0.2486, 0.5467, 0.0538], ["H", "2i", 0.308, 0.6142, 0.5278], ["H", "2i", 0.4103, 0.2519, 0.1551], ["N", "2i", 0.0291, 0.9939, 0.7001], ["N", "2i", 0.371, 0.1935, 0.562]], "relaxed_in": "r²SCAN+rVV10", "before_relaxation": {"source": "a measured one from the Crystallography Open Database", "space_group": "P-1", "cell": {"a": 4.102, "b": 8.171, "c": 9.176, "alpha": 98.31, "beta": 90.57, "gamma": 103.26}, "sites": [["C", "2i", 0.015, 0.018, 0.15], ["C", "2i", 0.2, 0.129, 0.93], ["C", "2i", 0.203, 0.154, 0.081], ["C", "2i", 0.259, 0.129, 0.6835], ["C", "2i", 0.278, 0.579, 0.31], ["C", "2i", 0.376, 0.223, 0.822], ["C", "2i", 0.385, 0.626, 0.176], ["C", "2i", 0.4132, 0.6836, 0.4382], ["H", "2i", 0.08, 0.092, 0.368], ["H", "2i", 0.118, 0.479, 0.312], ["H", "2i", 0.298, 0.558, 0.087], ["H", "2i", 0.3384, 0.65, 0.5271], ["H", "2i", 0.341, 0.249, 0.137], ["N", "2i", 0.024, 0.984, 0.702], ["N", "2i", 0.3571, 0.171, 0.5541]]}}, "values": {"formation_energy_eV_per_atom": 0.002, "energy_above_hull_meV_per_atom": 167, "cohesive_energy_eV_per_atom": 5.53, "band_gap_eV": 1.93, "gap_is_direct": true, "least_direct_gap_eV": 1.93, "density_g_per_cm3": 1.55, "volume_Å3_per_atom": 9.23, "magnetic_order": "none", "dimensions_of_bonding": 0, "is_polar": false, "nearest_neighbours_Å": {"H–N": 1.04, "C–H": 1.08, "C–N": 1.33, "C–C": 1.39}, "neighbours": {"C1": "2 C at 1.39 and 1.43 Å and 1 N at 1.39 Å", "C2 and C6": "3 C at 1.39 to 1.44 Å", "C3, C5 and C7": "1 H at 1.08 Å and 2 C at 1.39 Å (C–C–C 117 to 120°)", "C4": "2 N at 1.33 and 1.36 Å and 1 C at 1.42 Å", "C8": "1 H at 1.09 Å, 1 N at 1.34 Å and 1 C at 1.39 Å (N–C–C 124°)", "H1": "1 N at 1.04 Å, facing 1 N at 1.85 Å (N–H···N 172°)", "H2, H3, H4 and H5": "1 C at 1.08 to 1.09 Å", "N1": "1 H at 1.04 Å and 2 C at 1.36 and 1.39 Å (C–N–C 109°)", "N2": "2 C at 1.33 and 1.34 Å (115° apart)"}, "lowest_mixture_of_other_formulas": [{"formula": "C", "share_of_atoms": 0.517}, {"formula": "NH3", "space_group": "P2_13", "share_of_atoms": 0.4, "formation_energy_eV_per_atom": -0.365, "structure_is_from": "the Materials Project"}, {"formula": "C3H6N6", "space_group": "P2_1/c", "share_of_atoms": 0.083, "formation_energy_eV_per_atom": -0.23}], "energy_above_that_mixture_meV_per_atom": 167}, "measured": ["Measured at 298 K: a = 4.102 Å, b = 8.171 Å, c = 9.176 Å, α = 98.31°, β = 90.57° and γ = 103.26° (Journal of Materials Chemistry C, 2018; COD 7237297). The relaxed volume is 6.4% smaller. In the measured cell, the relaxed fractional coordinates put every atom but H within 0.23 Å of its measured place, and every H within 0.38 Å. A measured place of H is often rough, above all where it was found with X-rays, which hardly see H and put it too near the atom that it is bonded to.", "Measured: volume 9.86 Å³/atom (298 K, diffraction)."], "notes_on_the_results": {"notes": ["DFT reaches this structure both by itself and after a learned potential has taken the relaxation's first steps. No distortion of lower symmetry was looked for, except any that an order of spins or orbitals brings, so the crystal may be unstable against one.", "Its volume ends 6% smaller and its cell's a ends 8% shorter than in the measured structure from which it began. The calculation leaves out thermal and zero-point expansion.", "The strongest bonds, judged by their lengths, form separate C₁₆H₁₀N₄ groups, and the shortest contact between those is H–N at 1.85 Å. Between atoms other than H it is N–N at 2.88 Å.", "No moments survive from a start with parallel spins.", "The band gap is direct, at the zone-boundary point k = (0, 0.5, 0). Here k is in the reciprocal axes of the conventional cell.", "In our tests on crystals of molecules, so narrow a gap in r²SCAN+rVV10 was typically 25 to 40% narrower than HSE06's, which may itself be too narrow."]}, "run_times": {"relaxation_and_ground_state": ["The learned potential PET-MAD, first guess at the structure, which DFT may not use (30 atoms): 21 s on 4 vCPUs (Intel Xeon).", "r²SCAN+rVV10 single point, 2 runs (30 atoms, 36 k-points, spin-polarised): 9 to 12 s each on 16 vCPUs (Intel Xeon).", "r²SCAN+rVV10 relaxation, 5 runs (30 atoms): from 7 s (24 k-points, 7 steps) to 25 s (36 k-points, 16 steps) on 16 vCPUs, summing to 68 s.", "r²SCAN+rVV10 single point with band energies, 3 runs (30 atoms, 36 k-points): from 4 s (bands at 30 k-points) to 14 s (bands at 169 k-points) on 16 vCPUs, summing to 30 s.", "Together these used 33 vCPU-minutes."]}}